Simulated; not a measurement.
{"formula": "K3SmGa3B12S12I", "space_group": "P6_322", "property": "orbital make-up of the electronic states", "method": {"name": "r²SCAN, with Löwdin's projections of the states", "program": "our DFT code", "known_error": "In our tests on 61 crystals, our DFT code and VASP agreed within 0.05 eV on a centre and 1 point on a share nine times in ten, but another choice of orbitals often changes a share by 10 to 60% of itself, and typically moves a centre by 0.1 eV, or by 0.3 for an early metal's d and 0.7 for a metal's p."}, "notes": ["Our DFT code projects the states on free atoms' orbitals, made orthogonal by Löwdin's method, and our own script averages over energy, so counts and shares are approximate.", "A shell's centre is the mean energy of the middle 80% of its filled states, over all its element's atoms, and its marks are the means around their 10% and 90% points. Its count includes its share of the bonds, so a formally empty shell has one too.", "Energies are from the valence-band top, and states are counted down to −17 eV. A shell may have gaps between its marks, so its centre is a mean and needn't be a level. Weight in a distant band can pull a mark far out, and the centre too.", "The shares of the highest filled and the lowest empty state are means over any states that are degenerate with them. Those within 0.3 eV can differ, since a flatter band nearby can outweigh that state.", "The rest of the states lies in shells that aren't named, such as most elements' outer s, or in no orbital, as between the atoms. Most metals' empty p shells aren't projected on, so their neighbours' counts and shares take in part of that weight.", "The d shell of Sm is wide enough to take in part of the neighbours' states, so its weight in the filled states can be too high.", "These states are calculated without spin–orbit coupling, which would split I 5p.", "The remaining notes are on the crystal's structure and ground state.", "Sm is calculated as trivalent, with its 4f electrons held in the core, so their moment and levels are left out. Its PAW file is pslibrary's, regenerated with an added f projector that was set by agreement with VASP.", "Sm's empty 4f level may really lie below the conduction band, and narrow the gap.", "The gap in r²SCAN is usually too narrow, unless a real 4f level lies inside it.", "The ground state's values with spin–orbit coupling are our DFT code's without it, plus the changes that VASP finds in r²SCAN, since our DFT code can't add it with our PAW files that hold 4f electrons in the core."], "values": {"filled_shells": {"K 3p": {"electrons_per_atom": 6.0, "centre_eV": -13.15, "lower_mark_eV": -13.2, "upper_mark_eV": -13.0}, "Sm 5d": {"electrons_per_atom": 1.5, "centre_eV": null, "lower_mark_eV": null, "upper_mark_eV": -1.3}, "Ga 4s": {"electrons_per_atom": 1.0, "centre_eV": -6.93, "lower_mark_eV": -13.4, "upper_mark_eV": -3.3}, "Ga 4p": {"electrons_per_atom": 1.6, "centre_eV": null, "lower_mark_eV": null, "upper_mark_eV": -1.4}, "B 2p": {"electrons_per_atom": 2.4, "centre_eV": null, "lower_mark_eV": null, "upper_mark_eV": -1.2}, "S 3p": {"electrons_per_atom": 4.6, "centre_eV": null, "lower_mark_eV": null, "upper_mark_eV": -0.4}, "I 5p": {"electrons_per_atom": 5.7, "centre_eV": -1.05, "lower_mark_eV": -1.5, "upper_mark_eV": -0.8}}, "shares_within_0.3_eV_of_the_valence_band_top_percent": {"S 3p": 74, "B 2p": 19, "Ga 4p": 2, "I 5p": 1, "the rest": 4}, "shares_within_0.3_eV_of_the_conduction_band_bottom_percent": {"Sm 5d": 65, "S 3p": 10, "Ga 4s": 8, "B 2p": 4, "Ga 4p": 3, "the rest": 9}, "shares_of_the_highest_filled_state_percent": {"S 3p": 68, "B 2p": 28, "Ga 4p": 2, "the rest": 2}, "shares_of_the_lowest_empty_state_percent": {"Sm 5d": 64, "B 2p": 10, "S 3p": 5, "Ga 4s": 1, "Ga 4p": 1, "the rest": 19}}, "structure": {"cell": {"a": 12.94, "c": 9.311}, "sites": [["K", "6g", 0.782, 0, 0], ["Sm", "2c", "1/3", "2/3", 0.25], ["Ga", "6g", 0.4601, 0, 0], ["B", "12i", 0.2047, 0.5365, 0.7842], ["B", "12i", 0.2527, 0.5889, 0.6064], ["S", "12i", 0.0671, 0.3936, 0.8212], ["S", "12i", 0.1589, 0.5072, 0.447], ["I", "2b", 0, 0, 0.25]], "relaxed_in": "r²SCAN", "starting_structure": "a measured one from the Crystallography Open Database"}, "ground_state": {"method": "r²SCAN", "program": "our DFT code", "energy_above_hull_meV_per_atom": 0, "magnetic_order_without_4f_moments": "none"}, "notes_on_the_results": {"notes": ["Part of Sm 5d lies far down, among the s bands, which pull its lower mark down to −11.6 eV, and can pull its centre too, which comes out at −3.54 eV, so neither is given as a value.", "Part of Ga 4p lies far down, among the s bands, which pull its lower mark down to −13.0 eV, and can pull its centre too, which comes out at −5.55 eV, so neither is given as a value.", "Part of B 2p lies far down, among the s bands, which pull its lower mark down to −12.7 eV, and can pull its centre too, which comes out at −5.71 eV, so neither is given as a value.", "Part of S 3p lies far down, among the s bands, which pull its lower mark down to −5.3 eV, and can pull its centre too, which comes out at −2.29 eV, so neither is given as a value.", "The highest energy at which K 3p holds most of the states is −12.98 eV, with no empty range between that and the next filled states."]}, "run_times": {"this_property": ["Our DFT code, r²SCAN single point with density of states (64 atoms, 3×3×3 k-mesh, 150-point k-mesh for the density of states): 6.7 min on 16 vCPUs (Intel Xeon)."]}}